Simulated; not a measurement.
{"series": "Loss of OSiMe3 from Ga(OSiMe3)Z2 as a radical, in the gas", "what_changes": "the ligand Z, which stays", "about": "These values are gathered from the members' own records, and the series may have further members that aren't given here. A pair of members is compared in the methods that have both. The methods disagree on it if two put it in opposite orders, each by more than any stated margin, and it's otherwise too close to tell if one is within that margin. Signs are counted likewise. A percentage is null where the mean size is within the margin. Agreement between methods doesn't show that they're right.", "quantities": [{"quantity": "the reaction's enthalpy at 298 K, in kJ/mol", "methods_and_checks": ["Single points, in Gaussian bases, on PBE0-D3(BJ) structures, with shared vibrational and spin–orbit terms. CCSD(T) is in a triple-zeta basis, with MP2's correction to quadruple zeta. A member may never have been made. The check that follows covers only the members that are marked as within it. On 36 measured main-group bond enthalpies (nearly all to H, halogens or alkyls, and none of them to Ga or In), ωB97M-V is off by a mean of 10 kJ/mol (3.1%), and passes the marks that were set beforehand."], "members": [{"member": "GaH2(OSiMe3) (Z = H)", "ωB97M-V": 459.5, "PBE0-D3(BJ)": 445.1, "r²SCAN-D4": 442.3, "ωB97M(2)": 471.8, "CCSD(T)": 476.7}, {"member": "GaMe2(OSiMe3) (Z = Me)", "ωB97M-V": 469.1, "PBE0-D3(BJ)": 453.7, "r²SCAN-D4": 449.7, "ωB97M(2)": 480.2, "CCSD(T)": 486.1}, {"member": "GaCl2(OSiMe3) (Z = Cl)", "ωB97M-V": 427.4, "PBE0-D3(BJ)": 412.8, "r²SCAN-D4": 407.8, "ωB97M(2)": 441.1, "CCSD(T)": 447.8}, {"member": "Ga(OSiMe3)3 (Z = OSiMe3, trimethylsiloxo)", "ωB97M-V": 445.8, "PBE0-D3(BJ)": 431.3, "r²SCAN-D4": 423.8, "ωB97M(2)": 454.5, "CCSD(T)": 463.6}], "agreement": {"margin": 4.0, "all methods": {"on_each_member's_sign": {"agree": 4, "disagree": 0}, "on_each_pair's_order": {"agree": 6, "disagree": 0}}, "PBE0-D3(BJ) against ωB97M-V": {"on_each_member's_sign": {"agree": 4, "disagree": 0}, "on_each_pair's_order": {"agree": 6, "disagree": 0}, "mean_difference": -14.7, "mean_absolute_difference_as_percent_of_the_mean_size": 3.3, "mean_absolute_difference_in_changes_between_members_as_percent_of_their_mean_size": 2.2}, "r²SCAN-D4 against ωB97M-V": {"on_each_member's_sign": {"agree": 4, "disagree": 0}, "on_each_pair's_order": {"agree": 6, "disagree": 0}, "mean_difference": -19.5, "mean_absolute_difference_as_percent_of_the_mean_size": 4.3, "mean_absolute_difference_in_changes_between_members_as_percent_of_their_mean_size": 10.5}, "ωB97M(2) against ωB97M-V": {"on_each_member's_sign": {"agree": 4, "disagree": 0}, "on_each_pair's_order": {"agree": 6, "disagree": 0}, "mean_difference": 11.5, "mean_absolute_difference_as_percent_of_the_mean_size": 2.5, "mean_absolute_difference_in_changes_between_members_as_percent_of_their_mean_size": 11.7}, "CCSD(T) against ωB97M-V": {"on_each_member's_sign": {"agree": 4, "disagree": 0}, "on_each_pair's_order": {"agree": 6, "disagree": 0}, "mean_difference": 18.1, "mean_absolute_difference_as_percent_of_the_mean_size": 4.0, "mean_absolute_difference_in_changes_between_members_as_percent_of_their_mean_size": 7.8}}}, {"quantity": "the length of the bond that breaks, in Å", "methods_and_checks": ["Relaxed in PBE0-D3(BJ), in the DFT code. On 33 measured gas-phase bond lengths, PBE0-D3(BJ) is off by a mean of 0.009 Å (0.5%), and passes the marks that were set beforehand."], "members": [{"member": "GaH2(OSiMe3) (Z = H)", "PBE0-D3(BJ)": 1.771}, {"member": "GaMe2(OSiMe3) (Z = Me)", "PBE0-D3(BJ)": 1.789}, {"member": "GaCl2(OSiMe3) (Z = Cl)", "PBE0-D3(BJ)": 1.738}, {"member": "Ga(OSiMe3)3 (Z = OSiMe3, trimethylsiloxo)", "PBE0-D3(BJ)": 1.755}]}]}